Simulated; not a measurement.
{"material": "amorphous Si₆₁Y₃₉ oxynitride with 29% N", "family": "silicate glasses and oxynitrides", "design": {"base": "Si", "second": "Y", "second_percent": 39, "third": null, "third_percent": 0, "fourth": null, "fourth_percent": 0, "nitrogen": 29}, "nominal_atomic_percent": {"N": 17.74, "O": 43.44, "Si": 23.68, "Y": 15.14}, "method": "One cell of this glass, which learned potentials quenched from the melt and DFT then relaxed. One cell's values scatter about the glass's. Springs kept the hot anions from pairing. So fast a quench leaves more disorder than a real glass has, and the composition may really crystallise or unmix. VASP then calculated the cells in r²SCAN+rVV10 at one k-point, without spin. A cell counts as relaxed if no force is over 0.15 eV/Å. A learned potential proposes how the ions follow a strain or a field, and directions in which it slides are pinned. That can leave one cell's modulus a fifth too high. The moduli are Voigt's averages, an upper bound. Neighbours are counted within 1.32 times the cation's usual distance to its three nearest anions, and their means are over the cations. The mean bond length averages each kind of bond's median. The formation energy is from the elements' crystals and molecules, whose runs had their own cutoff and k-meshes, with no correction. The electrons' responses are plain r²SCAN's. The spectrum is of independent electrons on a finer mesh, with the empty bands raised by HSE06's shift. Tauc's line is fitted where α is 30,000 to 200,000 per cm, and no gap is given where it ends well below the cells' lowest transitions. The index is at 633 nm, from ε∞ in a finite field, with that spectrum's dispersion.", "check_against_measurements": {"summary": "Against measurements on dense films and bulk glasses of oxides and oxynitrides, this method's mean error, and its root-mean-square error in a change, were: density 1% low and 5% (45 cases); Young's modulus 18% low and 21% (29 cases); index 1% high and 3% (34 cases); dielectric constant κ 3% low and 37% (76 cases); Tauc gap 13% low and 23% (31 cases, and 1 with no value). Over amorphous materials of all sorts, they were 1% high and 2% for 50 bond lengths, and 1% high and 13% for 53 coordination numbers. No formation energy or thermal conductivity was compared.", "properties": {"density": {"bar": "met", "least_change_taken_as_resolved": "12%"}, "Young's modulus": {"bar": "missed, with an error in a change of 21% (23% among films), against a bar of 11% and 64% for predicting no change", "least_change_taken_as_resolved": "26%"}, "refractive index": {"bar": "missed, with an error in a change of 4.1% among films, against a bar of 3.5% and 19% for predicting no change", "least_change_taken_as_resolved": "7%"}, "dielectric constant κ": {"bar": "missed, with an error in a change of 37% (45% among films), against a bar of 15% and 90% for predicting no change", "least_change_taken_as_resolved": "45%"}, "Tauc gap": {"bar": "missed, with an error in a change of 23%, against a bar of 9% and 39% for predicting no change", "least_change_taken_as_resolved": "26%"}, "mean bond length": {"bar": "missed, with an error in a change of 2.7% among films, against a bar of 2% and 22% for predicting no change", "least_change_taken_as_resolved": "4%"}, "mean coordination number": {"bar": "missed, with an error in a change of 13% (15% among films), against a bar of 10% and 69% for predicting no change", "least_change_taken_as_resolved": "17%"}}}, "atoms_in_the_cell": {"N": 18, "O": 42, "Si": 24, "Y": 14}, "density_g_per_cm3": 3.833, "youngs_modulus_gpa": 114.659, "mean_coordination": 4.974, "mean_bond_length_angstrom": 2.017, "formation_energy_ev_per_atom": -2.687, "bulk_modulus_gpa": 98.119, "shear_modulus_gpa": 43.922, "failures": [], "structure_from_the_learned_potential": {"cubic_cell_side_angstrom": 10.733, "positions_angstrom": {"N": [[1.368, 8.255, 10.017], [5.494, 0.073, 3.516], [0.893, 2.575, 7.726], [3.453, 1.592, 8.604], [9.022, 3.308, 8.551], [2.456, 10.123, 3.051], [8.488, 10.27, 5.75], [9.304, 2.242, 6.061], [7.309, 10.165, 8.332], [4.233, 1.916, 5.639], [9.033, 8.078, 8.526], [5.834, 6.013, 10.358], [0.937, 1.568, 2.15], [3.202, 4.333, 10.335], [3.524, 6.737, 8.952], [9.367, 2.483, 0.64], [0.999, 5.458, 9.163], [6.829, 3.651, 10.077]], "O": [[7.038, 5.022, 1.706], [5.03, 4.461, 8.257], [8.742, 5.907, 10.392], [5.894, 1.778, 7.824], [2.334, 6.926, 3.535], [9.891, 7.101, 3.631], [1.404, 10.65, 8.63], [6.83, 8.286, 6.884], [0.766, 4.019, 1.011], [7.285, 6.785, 3.849], [9.106, 10.096, 10.57], [9.031, 1.442, 3.617], [9.181, 4.729, 3.755], [3.842, 6.23, 5.633], [6.397, 2.11, 1.903], [1.621, 6.198, 1.082], [7.661, 1.299, 9.961], [0.186, 9.21, 4.472], [2.229, 10.392, 0.497], [1.192, 1.968, 10.244], [6.904, 1.757, 5.075], [8.612, 6.284, 5.928], [1.287, 0.367, 5.506], [8.577, 9.437, 2.883], [5.673, 10.433, 6.137], [3.821, 1.371, 1.62], [2.652, 8.772, 5.37], [7.601, 7.628, 1.072], [0.135, 4.881, 6.658], [7.196, 5.488, 7.89], [3.742, 9.509, 9.322], [1.038, 7.632, 7.462], [6.022, 8.308, 9.365], [2.763, 4.441, 7.462], [0.111, 8.601, 1.861], [1.676, 3.884, 4.162], [4.853, 7.877, 4.087], [4.828, 4.052, 3.051], [9.724, 0.657, 8.246], [5.991, 10.518, 0.969], [6.227, 4.399, 5.37], [4.434, 7.918, 0.813]], "Si": [[8.554, 0.128, 9.261], [8.477, 1.095, 5.115], [3.588, 4.99, 8.811], [4.791, 7.392, 10.045], [1.688, 4.97, 0.013], [4.378, 1.856, 7.298], [8.726, 6.187, 4.342], [1.154, 4.308, 7.709], [1.784, 1.555, 8.791], [9.981, 8.709, 3.212], [0.312, 2.428, 0.821], [5.331, 0.846, 2.066], [3.387, 7.467, 4.669], [8.328, 2.89, 10.07], [1.768, 7.108, 8.813], [7.126, 9.91, 6.61], [1.767, 9.88, 4.533], [6.341, 4.932, 9.155], [9.935, 2.24, 7.63], [2.299, 0.589, 1.888], [5.434, 0.847, 4.981], [7.382, 6.103, 0.558], [2.199, 9.694, 9.734], [7.4, 8.422, 8.468]], "Y": [[3.769, 4.105, 4.863], [7.084, 3.735, 3.416], [5.077, 3.933, 0.934], [0.441, 2.133, 4.425], [6.3, 8.583, 2.61], [10.606, 9.405, 6.971], [0.725, 5.41, 3.013], [5.383, 0.153, 9.517], [7.236, 3.275, 6.948], [9.416, 5.858, 7.993], [8.347, 0.663, 1.593], [6.129, 6.534, 5.718], [9.747, 7.971, 0.001], [2.348, 8.233, 1.595]]}}, "structure_relaxed_by_dft": {"cubic_cell_side_angstrom": 10.719, "positions_angstrom": {"N": [[1.367, 8.23, 9.995], [5.48, 0.089, 3.515], [0.909, 2.559, 7.708], [3.459, 1.573, 8.635], [9.025, 3.31, 8.544], [2.463, 10.115, 3.046], [8.47, 10.253, 5.726], [9.288, 2.237, 6.054], [7.327, 10.148, 8.31], [4.223, 1.926, 5.648], [9.036, 8.062, 8.527], [5.823, 6.026, 10.338], [0.93, 1.564, 2.149], [3.192, 4.322, 10.322], [3.519, 6.721, 8.942], [9.344, 2.487, 0.654], [1.008, 5.439, 9.139], [6.82, 3.643, 10.046]], "O": [[7.012, 5.017, 1.708], [5.032, 4.452, 8.241], [8.734, 5.89, 10.403], [5.888, 1.752, 7.824], [2.336, 6.926, 3.539], [9.877, 7.103, 3.627], [1.423, 10.616, 8.605], [6.827, 8.266, 6.873], [0.767, 4.009, 1.008], [7.27, 6.776, 3.84], [9.116, 10.072, 10.557], [8.997, 1.464, 3.603], [9.168, 4.72, 3.741], [3.836, 6.239, 5.655], [6.385, 2.114, 1.882], [1.59, 6.202, 1.069], [7.666, 1.292, 9.944], [0.189, 9.213, 4.464], [2.215, 10.375, 0.49], [1.158, 1.948, 10.225], [6.884, 1.757, 5.084], [8.606, 6.273, 5.916], [1.275, 0.39, 5.501], [8.566, 9.438, 2.878], [5.647, 10.405, 6.134], [3.815, 1.367, 1.593], [2.636, 8.776, 5.383], [7.587, 7.63, 1.074], [0.151, 4.858, 6.63], [7.187, 5.506, 7.883], [3.753, 9.445, 9.335], [1.024, 7.605, 7.436], [6.022, 8.325, 9.357], [2.775, 4.42, 7.443], [0.122, 8.601, 1.857], [1.681, 3.892, 4.145], [4.84, 7.88, 4.088], [4.816, 4.025, 3.06], [9.734, 0.657, 8.232], [5.993, 10.498, 0.973], [6.22, 4.392, 5.368], [4.435, 7.919, 0.825]], "Si": [[8.566, 0.119, 9.248], [8.458, 1.096, 5.105], [3.591, 4.976, 8.801], [4.772, 7.416, 10.021], [1.682, 4.961, 0.01], [4.364, 1.847, 7.308], [8.713, 6.181, 4.328], [1.164, 4.289, 7.693], [1.781, 1.54, 8.787], [9.971, 8.71, 3.205], [0.301, 2.424, 0.825], [5.323, 0.85, 2.06], [3.377, 7.473, 4.686], [8.319, 2.891, 10.058], [1.769, 7.091, 8.786], [7.112, 9.895, 6.591], [1.77, 9.888, 4.527], [6.333, 4.938, 9.147], [9.932, 2.242, 7.616], [2.292, 0.589, 1.879], [5.413, 0.85, 4.987], [7.361, 6.103, 0.568], [2.201, 9.663, 9.724], [7.403, 8.406, 8.458]], "Y": [[3.758, 4.115, 4.875], [7.078, 3.714, 3.415], [5.058, 3.922, 0.938], [0.425, 2.162, 4.424], [6.273, 8.578, 2.598], [10.62, 9.404, 6.945], [0.729, 5.421, 3.009], [5.392, 0.132, 9.508], [7.209, 3.274, 6.953], [9.412, 5.844, 7.967], [8.331, 0.659, 1.588], [6.121, 6.528, 5.709], [9.746, 7.941, 0.012], [2.359, 8.218, 1.601]]}}, "run_times": ["melt and quench on the learned potential PET-MAD-S 1.6 (with VASP's single points, to correct its pressure), 6 runs (98 to 103 atoms): 6,109 to 6,696 s each on 4 vCPUs (AMD EPYC).", "r²SCAN+rVV10 relaxation in VASP, 6 runs (98 to 103 atoms): 245 to 929 s each on 16 vCPUs (AMD EPYC, Intel Xeon).", "r²SCAN response to a field in VASP, 4 runs (98 to 103 atoms): 1,301 to 2,375 s each on 16 vCPUs (AMD EPYC, Intel Xeon).", "r²SCAN+rVV10 force constants in VASP, 4 runs (98 to 103 atoms): 450 to 657 s each on 16 vCPUs (AMD EPYC, Intel Xeon).", "r²SCAN+rVV10 elastic constants in VASP, 6 runs (98 to 103 atoms): 620 to 1,909 s each on 16 vCPUs (AMD EPYC, Intel Xeon).", "HSE06 levels in VASP, 4 runs (98 to 103 atoms): 142 to 208 s each on 16 vCPUs (AMD EPYC, Intel Xeon).", "r²SCAN optical spectrum in VASP, 4 runs (98 to 103 atoms): 514 to 759 s each on 16 vCPUs (AMD EPYC, Intel Xeon)."]}